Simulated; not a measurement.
{"formula": "RbPbI3", "space_group": "Pnma", "property": "spin–orbit splittings at the band edges", "method": {"name": "r²SCAN with spin–orbit coupling", "program": "dft", "known_error": "In our tests on 11 semiconductors with no atom heavier than tellurium, r²SCAN's split-off energies were typically 5% under the measured ones (in Carrier and Wei, arXiv:cond-mat/0403409), while its gaps are usually too narrow, and its spin splittings have had only one test against measurement (Sakano et al., arXiv:1205.3005)."}, "notes": ["The bands, and so the gap, were made self-consistent with spin–orbit coupling, with no atom moved.", "The crystal has an inversion, which with time reversal keeps every level twofold, so no band's spins are split.", "Coordinates of k are in the reciprocal axes of the conventional cell.", "The remaining notes are on the crystal's structure and ground state.", "Without spin–orbit coupling, the gap in r²SCAN+rVV10 of a halide of Tl or Pb is typically about 10% too narrow.", "With spin–orbit coupling a gap in r²SCAN+rVV10 is usually too narrow, so it needn't be nearer the real one than the gap without."], "caution": "The crystal's structure or ground state is in some doubt; see the notes after the results.", "structure": {"cell": {"a": 10.233, "b": 4.769, "c": 17.35}, "sites": [["Rb", "4c", 0.0866, 0.25, 0.1748], ["Pb", "4c", 0.3342, 0.25, 0.9412], ["I", "4c", 0.1917, 0.25, 0.7847], ["I", "4c", 0.3429, 0.25, 0.5104], ["I", "4c", 0.4722, 0.25, 0.1165]], "relaxed_in": "r²SCAN+rVV10", "starting_structure": "a calculated one from the Materials Project"}, "values": {"r²SCAN_gap_without_the_coupling_eV": 2.8, "r²SCAN_gap_with_the_coupling_eV": 2.11, "valence_top_at": "near k = (0, 0.15, 0)", "conduction_bottom_at": "near k = (0.42, 0, 0)", "valence_spin_splitting_meV": 0, "valence_spin_splitting_coefficient_α_eV_Å": 0, "conduction_spin_splitting_meV": 0, "conduction_spin_splitting_coefficient_α_eV_Å": 0}, "ground_state": {"method": "r²SCAN+rVV10", "program": "dft", "energy_above_hull_meV_per_atom": 0, "magnetic_order": "none"}, "notes_on_the_results": {"notes": ["Without the coupling, neither edge is a threefold level that lies clear of the other bands, so no split-off energy is given.", "The remaining notes are on the crystal's structure and ground state.", "The ground state's band edges weren't searched for again with spin–orbit coupling, so its gap with that may be too wide."]}, "run_times": {"this_property": ["r²SCAN single point, 2 runs (20 atoms): 18 s (12 k-points) and 38 s (48 k-points) on 4 vCPUs (AMD EPYC).", "r²SCAN single point with band energies, 3 runs (20 atoms, 12 k-points): from 11 s (bands at 20 k-points) to 23 s (bands at 37 k-points) on 16 vCPUs (AMD EPYC), summing to 46 s.", "r²SCAN+SOC single point with band energies (20 atoms, 12 k-points, with a search for the band edges over many further k-points): 33 s on 16 vCPUs (AMD EPYC).", "Together these used 25 vCPU-minutes."]}}